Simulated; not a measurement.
{"formula": "AlB12C2", "space_group": "Cm", "property": "relaxed structure and formation energy", "method": {"name": "r²SCAN", "program": "dft", "known_error": "On alloys and other crystals with few anions or none in our tests, it missed measured formation enthalpies by 0.05 eV per atom and volumes by 1.5% on average. Its competing phases and elements may have used one too. Put on one zero, their energies agreed within 0.13 meV per atom in nine of ten, but about one magnetic run in fifty ended in another state."}, "notes": ["A learned potential took the relaxation's first steps, and DFT finished it. No distortion of lower symmetry was looked for, except any that an order of spins or orbitals brings, so the crystal may be unstable against one.", "The hull is built from a list of measured and predicted phases of these elements, in the same method. Most of those were relaxed by a learned potential and then loosely by DFT, which in a few left the potential's cell as it was.", "A label such as B1 counts that element's sites, in the structure's order.", "The formation energy is relative to fcc Al, α-rhombohedral B and graphite.", "Our list of phases has no other structure of this formula, so none was compared.", "Its gap is called direct or indirect in the zone of the magnetic cell, which is twice as large as the crystal's primitive cell and folds its bands.", "r²SCAN can choose the wrong magnetic order, or give one to a crystal that really has none."], "caution": "Some of these results are doubtful; see the notes after them.", "structure": {"cell": {"a": 9.069, "b": 5.619, "c": 5.238, "beta": 120.59}, "sites": [["Al", "2a", 0, 0, 0], ["B", "2a", 0.2217, 0, 0.9607], ["B", "2a", 0.4064, 0, 0.6266], ["B", "2a", 0.4152, 0, 0.9626], ["B", "2a", 0.6026, 0, 0.6141], ["B", "4b", 0.0729, 0.3374, 0.2889], ["B", "4b", 0.2487, 0.1628, 0.3082], ["B", "4b", 0.3444, 0.2561, 0.0981], ["B", "4b", 0.47, 0.2593, 0.4977], ["C", "2a", 0.0351, 0, 0.6713], ["C", "2a", 0.7712, 0, 0.9207]], "relaxed_in": "r²SCAN", "before_relaxation": {"source": "a guess, made by putting other elements into another crystal's structure, and relaxing or resizing it with learned potentials", "space_group": "Cm", "cell": {"a": 9.12, "b": 5.609, "c": 5.29, "beta": 121.25}, "sites": [["Al", "2a", 0, 0, 0], ["B", "2a", 0.2248, 0, 0.9718], ["B", "2a", 0.4102, 0, 0.6431], ["B", "2a", 0.4201, 0, 0.9801], ["B", "2a", 0.607, 0, 0.6327], ["B", "4b", 0.0771, 0.3385, 0.3085], ["B", "4b", 0.2513, 0.163, 0.3252], ["B", "4b", 0.3461, 0.2587, 0.1156], ["B", "4b", 0.4725, 0.259, 0.5125], ["C", "2a", 0.0419, 0, 0.6806], ["C", "2a", 0.7757, 0, 0.939]]}}, "values": {"formation_energy_eV_per_atom": -0.111, "energy_above_hull_meV_per_atom": 0, "cohesive_energy_eV_per_atom": 6.32, "band_gap_eV": 0.33, "gap_is_direct": false, "least_direct_gap_eV": 0.63, "density_g_per_cm3": 2.61, "volume_Å3_per_atom": 7.66, "magnetic_order": "antiferromagnetic", "kind_of_order_is_decided_in_this_method": true, "net_moment_μB_per_formula_unit": 0.0, "dimensions_of_bonding": 3, "is_polar": true, "nearest_neighbours_Å": {"B–C": 1.55, "B–B": 1.72, "Al–C": 1.9}, "neighbours": {"Al": "2 C at 1.90 Å (118° apart) and 7 B at 2.12 to 2.30 Å [4 more B at 2.85 to 2.89 Å]", "B1 and B7": "1 C at 1.60 Å, 5 B at 1.74 to 1.94 Å and 1 Al at 2.12 to 2.21 Å", "B2 and B3": "6 B at 1.72 to 1.86 Å", "B4 and B8": "1 C at 1.55 to 1.57 Å and 5 B at 1.79 to 1.84 Å", "B5 and B6": "6 B at 1.79 to 1.94 Å and 1 Al at 2.20 to 2.30 Å", "C1 and C2": "3 B at 1.55 to 1.60 Å and 1 Al at 1.90 Å"}, "lowest_mixture_of_other_formulas": [{"formula": "B4C", "space_group": "Cm", "share_of_atoms": 0.667, "formation_energy_eV_per_atom": -0.127, "structure_is_from": "the Materials Project"}, {"formula": "Al3B28", "space_group": "P1", "share_of_atoms": 0.176, "formation_energy_eV_per_atom": -0.039, "structure_is_by_analogy": true}, {"formula": "Al23B50", "space_group": "P-1", "share_of_atoms": 0.158, "formation_energy_eV_per_atom": -0.065, "structure_is_from": "the Materials Project"}], "energy_above_that_mixture_meV_per_atom": -10}, "notes_on_the_results": {"notes": ["The relaxed crystal is itself among the listed phases, one built by analogy with a form of BeB₁₂C₂.", "In r²SCAN, a gap as narrow as this crystal's is often half the real one, or less."]}, "run_times": {"relaxation_and_ground_state": ["The learned potential PET-MAD, first guess at the structure, which DFT may not use (15 atoms): 11 s on 4 vCPUs (AMD EPYC).", "r²SCAN single point (15 atoms, 75 k-points, spin-polarised): 9 s on 4 vCPUs (AMD EPYC).", "r²SCAN single point, 10 runs: from 7 s (15 atoms, 392 k-points, light settings) to 23 s (30 atoms, 192 k-points, spin-polarised) on 16 vCPUs, summing to 2.5 min.", "r²SCAN relaxation, 2 runs (spin-polarised): 12 s (30 atoms, 75 k-points, 7 steps) and 16 s (15 atoms, 336 k-points, 6 steps) on 16 vCPUs (AMD EPYC).", "r²SCAN single point with band energies, 3 runs (30 atoms, 192 k-points, spin-polarised): from 18 s (bands at 30 k-points) to 39 s (bands at 163 k-points) on 16 vCPUs (AMD EPYC), summing to 83 s.", "Together these used 71 vCPU-minutes."]}}